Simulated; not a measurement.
{"formula": "RbCu4Se3", "space_group": "P4/mmm", "property": "pair of antisites", "of": {"defect": "Cu and Rb on each other's sites", "ends_as": "another defect, in which an exchanged atom lies far from the site that it was given", "charge": 0}, "method": {"name": "r²SCAN supercell, relaxed in a fixed cell", "program": "dft", "known_error": "It wasn't checked against measurement; in seven tests a larger cell changed it by up to 0.34 eV, and may change it by more where the two atoms aren't neighbours or leave their sites."}, "notes": ["Two nearby atoms of unlike elements, from among Cu and Rb, were exchanged in a supercell of 64 atoms that repeats every 11.4 Å, and all atoms were relaxed in the fixed cell."], "caution": "Some of these results are doubtful; see the notes after them.", "structure": {"cell": {"a": 4.014, "c": 10.001}, "sites": [["Rb", "1a", 0, 0, 0], ["Cu", "4i", 0, 0.5, 0.3439], ["Se", "1b", 0, 0, 0.5], ["Se", "2h", 0.5, 0.5, 0.2097]], "relaxed_in": "r²SCAN", "starting_structure": "a calculated one from the Materials Project"}, "values": {"energy_to_exchange_two_nearby_atoms_eV": 1.93}, "ground_state": {"method": "r²SCAN", "program": "dft", "energy_above_hull_meV_per_atom": 12, "magnetic_order": "none"}, "notes_on_the_results": {"notes": ["The cheapest pair that stays exchanged is Cu–Rb (5.65 Å), whose exchange takes 1.93 eV.", "The exchanged Rb ends 1.9 Å and the exchanged Cu ends 1.7 Å from the site that it was given, so the energy is that of what the swap turns into, and not of a plain pair of antisites. The distances that shorten by 0.4 Å or more, to under 3.6 Å, are 1 Cu–Se from 3.53 to 2.31 Å, 1 Cu–Cu from 2.84 to 2.44 Å, 2 Cu–Se from 3.53 to 2.44 Å, 2 Cu–Cu from 3.12 to 2.55 Å, 3 Cu–Cu from 3.99 to 2.59 Å, 1 Cu–Se from 4.68 to 2.47 Å and 24 more, which may include new bonds. Besides, 5 Cu, 1 Rb and 1 Se move by 0.8 to 2.8 Å.", "A learned potential (PET-OMat) gave DFT its first guess. It also pushed the atoms around this pair to look for other minima, and the lowest that it reached in that way led DFT to a higher form. Also relaxed: Cu–Rb (5.65 Å) from a pushed guess, 0.47 eV higher. Cu–Rb (3.98 Å) doesn't count, since on relaxing one of the two atoms goes back to its own site."]}, "run_times": {"this_property": ["The learned potential PET-OMat, relaxations of a supercell with an antisite pair, 2 runs (64 atoms, 1 defect position): 55 s to 2.5 min each on 16 vCPUs.", "r²SCAN relaxation in a fixed cell, 4 runs (64 atoms, 16 k-points): from 36 min (10 steps) to 1.9 h (41 steps) on 16 vCPUs, summing to 4.1 h.", "r²SCAN single point, 6 runs (64 atoms, 16 k-points, spin-polarised): 10 to 20 min each on 16 vCPUs, summing to 1.7 h.", "r²SCAN single point, 2 runs (8 atoms): 6 s (128 k-points) and 19 s (1,000 k-points) on 4 vCPUs (AMD EPYC).", "r²SCAN single point (64 atoms, 5×5×5 k-mesh): 17 min on 32 vCPUs (Intel Xeon).", "Together these used 103 vCPU-hours.", "Its runs, timed or not, include those on the perfect crystal."]}}